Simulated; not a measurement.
{"formula": "MgGaAlO4", "space_group": "P4_122", "property": "elastic stiffness", "method": {"name": "r²SCAN, from the stresses under strains of about 1% with the atoms relaxed, at 0 K", "program": "dft", "known_error": "In our tests of r²SCAN on semiconductors and insulators without moments, the bulk modulus was typically 6% from the measured one (167 crystals), and the shear modulus 4%, mostly too high (57)."}, "notes": ["The constants are the independent ones, in Voigt's notation, with x along a and y in the plane of a and b.", "The first three moduli are a polycrystal's, as Hill's means of Reuss's and Voigt's bounds, and they give the sound speeds and the Debye temperature. The hydrostatic bulk modulus is a single crystal's, in the limit of zero pressure. The minimum conductivity is Cahill's estimate of what vibrations alone would carry in the same solid fully disordered, at high temperature, and isn't the crystal's.", "An elastically stable crystal can still have unstable vibrations.", "The remaining notes are on the crystal's structure and ground state.", "The gap in r²SCAN is typically 20 to 30% too narrow, by our tests."], "caution": "The crystal's structure or ground state is in some doubt; see the notes after the results.", "values": {"bulk_modulus_GPa": 205, "shear_modulus_GPa": 115, "young_modulus_GPa": 291, "poisson_ratio": 0.26, "elastically_stable": true, "elastic_constants_GPa": {"C11": 374, "C12": 91.0, "C13": 149, "C33": 316, "C44": 143, "C66": 83.9}, "density_g_per_cm3": 4.52, "hydrostatic_bulk_modulus_GPa": 205, "bulk_modulus_bounds_GPa": [205, 205], "shear_modulus_bounds_GPa": [111, 119], "universal_anisotropy_index": 0.35, "bulk_over_shear_modulus": 1.78, "young_moduli_along_x_y_z_GPa": [303, 303, 220], "linear_compressibilities_along_x_y_z_per_TPa": [1.63, 1.63, 1.63], "longitudinal_sound_speed_km_per_s": 8.9, "transverse_sound_speed_km_per_s": 5.05, "mean_sound_speed_km_per_s": 5.61, "debye_temperature_K": 783, "minimum_lattice_thermal_conductivity_W_per_m_K": 2.3}, "structure": {"cell": {"a": 5.774, "c": 8.158}, "sites": [["Mg", "4a", 0, 0.2442, 0], ["Ga", "4b", 0.5, 0.2418, 0], ["Al", "4c", 0.2535, 0.2535, 0.375], ["O", "8d", 0.0036, 0.2579, 0.7477], ["O", "8d", 0.2579, 0.4927, 0.9932]], "relaxed_in": "r²SCAN", "starting_structure": "a calculated one from the Open Quantum Materials Database"}, "ground_state": {"method": "r²SCAN", "program": "dft", "energy_above_hull_meV_per_atom": 55, "magnetic_order": "none"}, "notes_on_the_results": {"notes": ["The remaining notes are on the crystal's structure and ground state.", "The crystal lies 55 meV per atom above another structure of this formula, one from OQMD in space group P4_122 too but with its atoms arranged differently."]}, "run_times": {"this_property": ["r²SCAN relaxation in a fixed cell for the elastic constants, 4 runs (28 atoms, 64 k-points): from 18 s (5 steps) to 23 s (4 steps) on 16 vCPUs (AMD EPYC), summing to 83 s."]}}